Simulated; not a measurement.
{"material": "amorphous Si₃N₄ on AlGaAs₂", "family": "amorphous insulators on silicon, germanium and other cubic channels", "design": {"channel": "AlGaAs2", "host": "Si", "guest": null, "share": 0.1, "nitrogen": 1}, "what": "one periodic stack of amorphous Si₃N₄ and AlGaAs₂(001), with two interfaces", "formula": "Al24Ga24As40N108Si75", "method": "A stack is periodic, with two abrupt interfaces on AlGaAs₂(001), and has no native oxide, interlayer, hydrogen or fixed charge. Both of the channel's faces end in Al and Ga. The insulator has just enough extra anions to take the electrons of the faces' cut bonds. The channel is an unstrained, ordered cell of eight atoms, and not a random alloy. The insulator was melted and quenched between the faces by the learned potential PET-MAD, with every mass set to 25 u, under restraints that keep the channel whole, its back bonds free of anions, the anions apart and the film unpolarised. Then r²SCAN relaxed it for up to about eight steps at one k-point, with the channel's inner planes held, and lined up the two sides by the potentials at their atoms. The insulator's edges are medians over 4 cells of the glass alone, which PET-MAD quenched and r²SCAN relaxed. They are from PBE0 with 1/ε∞ of exact exchange, in one snapshot of PET-MAD's zero-point and 300 K vibrations. The channel's edges are HSE06's at r²SCAN's lattice, with the valence edge raised as spin–orbit coupling raises r²SCAN's. The code is our DFT code, but for the channel's lattice and spin–orbit shift and the glass's ε∞, which are VASP's.", "check_against_measurements": {"summary": "This method failed its check, against internal photoemission from one group on 12 channels and photoemission from seven groups on silicon. Between channels, a change in the insulator's conduction edge over the channel's valence edge was 0.68 eV off (root mean square), where 0.5 was allowed and predicting no change gives 0.70. A change of insulator was 0.69 eV off for electrons, against 0.64, and 0.87 for holes, against 0.92. Without silica, both were about twice as far off as predicting no change. Against internal photoemission, the conduction edges of insulators other than silica lay 0.5 eV too low on silicon, on average, and 0.5 eV too high on germanium. Barriers for holes were 0.7 eV too high on average, and Al₂O₃'s and HfO₂'s on silicon 0.9 to 2.3 eV too high. Nine of the alloy channels weren't compared, SiGe among them. The channel's gap, which the barrier for electrons subtracts, is unchecked, as are the density, the permittivity and the bonds.", "properties": {}}, "caveats": ["The potential feels no long-range field, and it sets where the ions near the interface end up, and so the interface's dipole. Melting eight pairs again in r²SCAN moved their mean barriers by up to 0.7 eV, and the standard errors leave that out.", "A stack has a gap if r²SCAN gives it over 0.3 eV at its one k-point. The others are averaged in, and the mean is unsound if they are the majority.", "By our own rule, a cell is partly crystallised if its cations' strongest Bragg peak is over half a perfect crystal's. Glassy ones have 0.15 to 0.4 of it, and some lie between.", "The hybrid's gaps of these glasses can miss those of real films by about 2 eV either way. Silica's is 9.9 eV against a measured 8.9 (Afanas'ev and Stesmans, 2000)."], "this_stack": {"electron_barrier_ev": 1.383, "hole_barrier_ev": 1.536, "r2scan_gap_at_one_k_point_ev": 0.871}, "mean_of_all_stacks": {"electron_barrier_ev": null, "hole_barrier_ev": null, "percent_with_a_gap": 30.0}, "partly_crystallised": false, "strongest_bragg_peak_of_the_cations": 0.154, "mean_atom_of_the_channel_faces": {"bonds_to_insulator_anions": 1.812, "bonds_to_insulator_cations": 0.375, "bonds_along_the_face": 0.0, "share_with_under_four_bonds": 0.25}, "largest_force_left_ev_angstrom": 0.094, "quench_ps": 13.8, "structure_from_learned_potential": {"lattice_angstrom": [[11.347, 0.0, 0.0], [0.0, 11.347, 0.0], [0.0, 0.0, 32.202]], "sites_fractional": [["Al", 0.0206, 0.0174, 0.4415], ["Ga", 0.2483, 0.2194, 0.4456], ["Al", 0.9921, 0.5039, 0.4296], ["Ga", 0.2447, 0.7289, 0.4222], ["Al", 0.4831, 0.9766, 0.4556], ["Ga", 0.735, 0.2457, 0.427], ["Al", 0.5017, 0.5037, 0.4582], ["Ga", 0.7808, 0.7591, 0.4349], ["As", 0.1348, 0.3702, 0.3994], ["As", 0.3764, 0.1046, 0.4008], ["As", 0.1143, 0.8731, 0.3944], ["As", 0.3973, 0.6122, 0.3941], ["As", 0.6037, 0.3813, 0.3955], ["As", 0.88, 0.122, 0.3938], ["As", 0.6276, 0.8796, 0.4014], ["As", 0.8602, 0.6137, 0.3883], ["Al", 0.0043, 0.2533, 0.3524], ["Ga", 0.2487, 0.9982, 0.3521], ["Al", 0.9933, 0.7451, 0.3498], ["Ga", 0.2531, 0.4981, 0.3524], ["Al", 0.4923, 0.2415, 0.3535], ["Ga", 0.7476, 0.9971, 0.3523], ["Al", 0.5098, 0.7548, 0.353], ["Ga", 0.733, 0.487, 0.3484], ["As", 0.1246, 0.125, 0.3083], ["As", 0.3754, 0.375, 0.3083], ["As", 0.1246, 0.625, 0.3083], ["As", 0.3754, 0.875, 0.3083], ["As", 0.6246, 0.125, 0.3083], ["As", 0.8754, 0.375, 0.3083], ["As", 0.6246, 0.625, 0.3083], ["As", 0.8754, 0.875, 0.3083], ["Al", 0.0, 0.0, 0.2643], ["Ga", 0.25, 0.25, 0.2643], ["Al", 0.0, 0.5, 0.2643], ["Ga", 0.25, 0.75, 0.2643], ["Al", 0.5, 0.0, 0.2643], ["Ga", 0.75, 0.25, 0.2643], ["Al", 0.5, 0.5, 0.2643], ["Ga", 0.75, 0.75, 0.2643], ["As", 0.1246, 0.375, 0.2202], ["As", 0.3754, 0.125, 0.2202], ["As", 0.1246, 0.875, 0.2202], ["As", 0.3754, 0.625, 0.2202], ["As", 0.6246, 0.375, 0.2202], ["As", 0.8754, 0.125, 0.2202], ["As", 0.6246, 0.875, 0.2202], ["As", 0.8754, 0.625, 0.2202], ["Al", 0.0, 0.25, 0.1762], ["Ga", 0.25, 0.0, 0.1762], ["Al", 0.0, 0.75, 0.1762], ["Ga", 0.25, 0.5, 0.1762], ["Al", 0.5, 0.25, 0.1762], ["Ga", 0.75, 0.0, 0.1762], ["Al", 0.5, 0.75, 0.1762], ["Ga", 0.75, 0.5, 0.1762], ["As", 0.1246, 0.125, 0.1321], ["As", 0.3754, 0.375, 0.1321], ["As", 0.1246, 0.625, 0.1321], ["As", 0.3754, 0.875, 0.1321], ["As", 0.6246, 0.125, 0.1321], ["As", 0.8754, 0.375, 0.1321], ["As", 0.6246, 0.625, 0.1321], ["As", 0.8754, 0.875, 0.1321], ["Al", 0.9997, 0.0052, 0.0877], ["Ga", 0.2513, 0.2487, 0.0865], ["Al", 0.9877, 0.5119, 0.0873], ["Ga", 0.2538, 0.7492, 0.0872], ["Al", 0.4941, 0.0065, 0.086], ["Ga", 0.7497, 0.2475, 0.0835], ["Al", 0.5086, 0.4926, 0.0874], ["Ga", 0.7513, 0.7482, 0.0855], ["As", 0.115, 0.3801, 0.0493], ["As", 0.3775, 0.1396, 0.0335], ["As", 0.1338, 0.8885, 0.0465], ["As", 0.3894, 0.6216, 0.0466], ["As", 0.6194, 0.3697, 0.0372], ["As", 0.8813, 0.1204, 0.0396], ["As", 0.6292, 0.8848, 0.0436], ["As", 0.8735, 0.6362, 0.0352], ["Al", 0.9997, 0.2672, 0.9999], ["Ga", 0.2825, 0.9618, 0.9961], ["Al", 0.0347, 0.769, 0.996], ["Ga", 0.2284, 0.5232, 0.0109], ["Al", 0.53, 0.2442, 0.9752], ["Ga", 0.7288, 0.0147, 0.9932], ["Al", 0.4997, 0.7637, 0.0025], ["Ga", 0.763, 0.4755, 0.9934], ["Si", 0.1318, 0.0985, 0.6708], ["Si", 0.5811, 0.6219, 0.6205], ["N", 0.463, 0.5156, 0.812], ["N", 0.5275, 0.8711, 0.719], ["N", 0.8575, 0.2852, 0.8291], ["N", 0.783, 0.3649, 0.5468], ["N", 0.109, 0.1954, 0.9641], ["Si", 0.4516, 0.1908, 0.5239], ["Si", 0.4389, 0.4159, 0.6599], ["N", 0.8921, 0.0605, 0.8264], ["Si", 0.4166, 0.1219, 0.8178], ["Si", 0.2585, 0.7628, 0.8748], ["N", 0.8809, 0.1736, 0.9127], ["N", 0.8751, 0.9536, 0.6331], ["N", 0.7715, 0.1148, 0.5488], ["Si", 0.9302, 0.6683, 0.5147], ["N", 0.126, 0.8272, 0.8636], ["Si", 0.6639, 0.6627, 0.9346], ["Si", 0.5403, 0.3776, 0.8177], ["N", 0.9947, 0.861, 0.9492], ["Si", 0.1615, 0.1048, 0.842], ["N", 0.698, 0.1312, 0.8707], ["N", 0.052, 0.328, 0.8985], ["Si", 0.1297, 0.5946, 0.5007], ["N", 0.4077, 0.3117, 0.6217], ["N", 0.164, 0.4506, 0.5132], ["Si", 0.2689, 0.6573, 0.7889], ["Si", 0.8451, 0.9211, 0.8385], ["Si", 0.6966, 0.4228, 0.662], ["N", 0.8741, 0.358, 0.9627], ["N", 0.9402, 0.6605, 0.8384], ["N", 0.2961, 0.6509, 0.8404], ["N", 0.1317, 0.7214, 0.7848], ["N", 0.5502, 0.1037, 0.6229], ["Si", 0.4675, 0.2536, 0.742], ["Si", 0.7538, 0.7315, 0.5685], ["N", 0.5378, 0.729, 0.9435], ["Si", 0.1898, 0.8431, 0.6973], ["Si", 0.7697, 0.4917, 0.5746], ["Si", 0.0031, 0.1726, 0.7239], ["Si", 0.9842, 0.0042, 0.7887], ["Si", 0.3878, 0.8214, 0.7279], ["N", 0.9979, 0.4852, 0.6709], ["N", 0.49, 0.2443, 0.8392], ["Si", 0.0453, 0.6472, 0.6539], ["Si", 0.688, 0.4704, 0.753], ["N", 0.4534, 0.8363, 0.4843], ["Si", 0.3083, 0.4776, 0.717], ["Si", 0.8389, 0.1637, 0.8595], ["Si", 0.3685, 0.5236, 0.8558], ["Si", 0.4573, 0.0188, 0.5938], ["N", 0.5541, 0.2795, 0.5499], ["N", 0.4444, 0.5936, 0.5038], ["N", 0.583, 0.3492, 0.767], ["Si", 0.8469, 0.2335, 0.5636], ["Si", 0.7678, 0.2391, 0.9437], ["N", 0.5321, 0.1357, 0.7146], ["N", 0.0897, 0.7192, 0.6996], ["N", 0.9948, 0.5737, 0.4776], ["N", 0.4481, 0.4833, 0.9001], ["Si", 0.6488, 0.7712, 0.7361], ["N", 0.208, 0.1221, 0.6249], ["N", 0.8731, 0.2365, 0.6157], ["N", 0.7994, 0.7079, 0.9181], ["N", 0.1581, 0.1448, 0.7201], ["Si", 0.367, 0.0093, 0.8983], ["Si", 0.5683, 0.195, 0.8829], ["N", 0.5222, 0.0858, 0.4964], ["Si", 0.6209, 0.1455, 0.6701], ["N", 0.5146, 0.055, 0.8979], ["Si", 0.0474, 0.9165, 0.9002], ["N", 0.9312, 0.044, 0.7408], ["N", 0.9637, 0.5649, 0.75], ["N", 0.0704, 0.6861, 0.5375], ["N", 0.9926, 0.2412, 0.5369], ["N", 0.6763, 0.1604, 0.9745], ["N", 0.347, 0.9258, 0.613], ["N", 0.9449, 0.0083, 0.493], ["Si", 0.2621, 0.1779, 0.9622], ["Si", 0.0363, 0.7716, 0.8237], ["N", 0.5666, 0.5048, 0.6557], ["N", 0.7693, 0.8322, 0.7045], ["Si", 0.1592, 0.5988, 0.9425], ["N", 0.2227, 0.3051, 0.5657], ["Si", 0.2043, 0.9663, 0.6174], ["Si", 0.6209, 0.9125, 0.8068], ["Si", 0.3264, 0.404, 0.9217], ["N", 0.1291, 0.6462, 0.9902], ["Si", 0.8702, 0.1068, 0.6463], ["Si", 0.0233, 0.1297, 0.5059], ["N", 0.3926, 0.7142, 0.7662], ["N", 0.9112, 0.8845, 0.8816], ["N", 0.5161, 0.9011, 0.5663], ["Si", 0.9902, 0.3081, 0.8011], ["N", 0.8323, 0.6107, 0.5502], ["Si", 0.5752, 0.8609, 0.5193], ["N", 0.0095, 0.4398, 0.587], ["N", 0.1761, 0.6681, 0.6208], ["N", 0.8513, 0.478, 0.8829], ["N", 0.9716, 0.3087, 0.7457], ["N", 0.9388, 0.7396, 0.6324], ["N", 0.3705, 0.2737, 0.945], ["Si", 0.3142, 0.6598, 0.6475], ["N", 0.2663, 0.6889, 0.9201], ["N", 0.3096, 0.0809, 0.853], ["Si", 0.5433, 0.2512, 0.6054], ["N", 0.3574, 0.1695, 0.7708], ["N", 0.6948, 0.9458, 0.4987], ["N", 0.6999, 0.7321, 0.6203], ["Si", 0.5828, 0.5863, 0.527], ["N", 0.2752, 0.9264, 0.7345], ["N", 0.6692, 0.519, 0.9419], ["Si", 0.2381, 0.0667, 0.7556], ["N", 0.6104, 0.2967, 0.9227], ["N", 0.6283, 0.4736, 0.4926], ["N", 0.3805, 0.1283, 0.5659], ["N", 0.2234, 0.5456, 0.7509], ["N", 0.611, 0.6034, 0.7416], ["N", 0.1183, 0.1326, 0.4657], ["Si", 0.9317, 0.5472, 0.8024], ["N", 0.6164, 0.769, 0.7896], ["N", 0.7342, 0.9399, 0.9379], ["Si", 0.0926, 0.6366, 0.7433], ["N", 0.6402, 0.7291, 0.5302], ["Si", 0.1269, 0.3732, 0.855], ["Si", 0.5918, 0.4396, 0.9065], ["N", 0.0233, 0.5674, 0.9172], ["N", 0.79, 0.4889, 0.7954], ["N", 0.3775, 0.8409, 0.9807], ["N", 0.9936, 0.1551, 0.6717], ["Si", 0.9593, 0.8666, 0.6009], ["Si", 0.6646, 0.3413, 0.516], ["Si", 0.6598, 0.9971, 0.8952], ["Si", 0.9033, 0.6195, 0.889], ["Si", 0.0355, 0.1847, 0.9173], ["N", 0.325, 0.5198, 0.6672], ["Si", 0.4078, 0.8088, 0.5868], ["N", 0.3152, 0.7639, 0.6852], ["N", 0.7551, 0.0871, 0.6831], ["N", 0.1059, 0.8896, 0.5843], ["N", 0.4415, 0.6859, 0.6162], ["Si", 0.2989, 0.2186, 0.5996], ["N", 0.0357, 0.4452, 0.818], ["N", 0.0848, 0.065, 0.8871], ["Si", 0.841, 0.9077, 0.5112], ["N", 0.2367, 0.6752, 0.4755], ["N", 0.2856, 0.0432, 0.9417], ["N", 0.6198, 0.5402, 0.576], ["N", 0.869, 0.7794, 0.482], ["N", 0.3995, 0.3604, 0.711], ["Si", 0.36, 0.7212, 0.5033], ["N", 0.2645, 0.4172, 0.8686], ["Si", 0.3895, 0.7756, 0.9349], ["N", 0.1376, 0.947, 0.6646], ["Si", 0.6769, 0.0971, 0.5097], ["Si", 0.7834, 0.4124, 0.8421], ["N", 0.6405, 0.416, 0.855], ["N", 0.9374, 0.8629, 0.799], ["N", 0.2322, 0.4711, 0.9533], ["N", 0.86, 0.8424, 0.5593], ["N", 0.6967, 0.9076, 0.8514], ["Si", 0.9351, 0.399, 0.6283], ["N", 0.7969, 0.4653, 0.6256], ["N", 0.6965, 0.2298, 0.4807], ["N", 0.3617, 0.2866, 0.4911], ["Si", 0.0822, 0.3607, 0.5546], ["Si", 0.9273, 0.4462, 0.7183], ["N", 0.7717, 0.4332, 0.7094], ["Si", 0.1622, 0.7464, 0.5732], ["N", 0.3035, 0.759, 0.5515], ["N", 0.1331, 0.033, 0.7947], ["Si", 0.2806, 0.3684, 0.5235], ["Si", 0.8084, 0.8099, 0.6529], ["N", 0.6933, 0.9804, 0.7623], ["N", 0.3708, 0.8591, 0.889], ["N", 0.4994, 0.0036, 0.7968], ["Si", 0.8518, 0.851, 0.9279], ["N", 0.6308, 0.2884, 0.6496], ["Si", 0.5206, 0.6448, 0.7837], ["Si", 0.5512, 0.0086, 0.7449], ["N", 0.1152, 0.2438, 0.8249], ["Si", 0.7951, 0.9867, 0.7236], ["Si", 0.9544, 0.4265, 0.9189]]}, "structure_after_r2scan": {"lattice_angstrom": [[11.347, 0.0, 0.0], [0.0, 11.347, 0.0], [0.0, 0.0, 32.202]], "sites_fractional": [["Al", 0.0209, 0.0162, 0.4444], ["Ga", 0.2448, 0.2211, 0.4481], ["Al", 0.9878, 0.5031, 0.4316], ["Ga", 0.244, 0.7302, 0.4238], ["Al", 0.4816, 0.9795, 0.458], ["Ga", 0.7364, 0.2466, 0.4296], ["Al", 0.4979, 0.5069, 0.4605], ["Ga", 0.7793, 0.7595, 0.4371], ["As", 0.1337, 0.3712, 0.4014], ["As", 0.3748, 0.1063, 0.4028], ["As", 0.1146, 0.8744, 0.396], ["As", 0.3967, 0.613, 0.3962], ["As", 0.6052, 0.3825, 0.3978], ["As", 0.8808, 0.122, 0.3961], ["As", 0.6267, 0.8815, 0.4034], ["As", 0.8603, 0.6164, 0.3894], ["Al", 0.0035, 0.2528, 0.3531], ["Ga", 0.2496, 0.9993, 0.3525], ["Al", 0.9947, 0.7463, 0.3503], ["Ga", 0.2526, 0.4985, 0.3528], ["Al", 0.4934, 0.2425, 0.3545], ["Ga", 0.7481, 0.9977, 0.353], ["Al", 0.5098, 0.7551, 0.3536], ["Ga", 0.7336, 0.4876, 0.3491], ["As", 0.1246, 0.125, 0.3083], ["As", 0.3754, 0.375, 0.3083], ["As", 0.1246, 0.625, 0.3083], ["As", 0.3754, 0.875, 0.3083], ["As", 0.6246, 0.125, 0.3083], ["As", 0.8754, 0.375, 0.3083], ["As", 0.6246, 0.625, 0.3083], ["As", 0.8754, 0.875, 0.3083], ["Al", 0.0, 0.0, 0.2643], ["Ga", 0.25, 0.25, 0.2643], ["Al", 0.0, 0.5, 0.2643], ["Ga", 0.25, 0.75, 0.2643], ["Al", 0.5, 0.0, 0.2643], ["Ga", 0.75, 0.25, 0.2643], ["Al", 0.5, 0.5, 0.2643], ["Ga", 0.75, 0.75, 0.2643], ["As", 0.1246, 0.375, 0.2202], ["As", 0.3754, 0.125, 0.2202], ["As", 0.1246, 0.875, 0.2202], ["As", 0.3754, 0.625, 0.2202], ["As", 0.6246, 0.375, 0.2202], ["As", 0.8754, 0.125, 0.2202], ["As", 0.6246, 0.875, 0.2202], ["As", 0.8754, 0.625, 0.2202], ["Al", 0.0, 0.25, 0.1762], ["Ga", 0.25, 0.0, 0.1762], ["Al", 0.0, 0.75, 0.1762], ["Ga", 0.25, 0.5, 0.1762], ["Al", 0.5, 0.25, 0.1762], ["Ga", 0.75, 0.0, 0.1762], ["Al", 0.5, 0.75, 0.1762], ["Ga", 0.75, 0.5, 0.1762], ["As", 0.1246, 0.125, 0.1321], ["As", 0.3754, 0.375, 0.1321], ["As", 0.1246, 0.625, 0.1321], ["As", 0.3754, 0.875, 0.1321], ["As", 0.6246, 0.125, 0.1321], ["As", 0.8754, 0.375, 0.1321], ["As", 0.6246, 0.625, 0.1321], ["As", 0.8754, 0.875, 0.1321], ["Al", 0.0004, 0.0046, 0.0883], ["Ga", 0.2532, 0.2464, 0.0873], ["Al", 0.9884, 0.5115, 0.0874], ["Ga", 0.2531, 0.7496, 0.0878], ["Al", 0.4953, 0.0046, 0.0864], ["Ga", 0.749, 0.2467, 0.0842], ["Al", 0.5082, 0.4927, 0.0883], ["Ga", 0.7517, 0.7472, 0.0867], ["As", 0.1157, 0.3764, 0.0512], ["As", 0.3816, 0.1364, 0.0368], ["As", 0.1342, 0.8893, 0.0477], ["As", 0.3881, 0.6213, 0.0482], ["As", 0.6176, 0.3684, 0.0388], ["As", 0.8807, 0.1202, 0.0411], ["As", 0.6305, 0.8819, 0.0453], ["As", 0.8717, 0.6361, 0.0363], ["Al", 0.9964, 0.2685, 0.0018], ["Ga", 0.2821, 0.9652, 0.9988], ["Al", 0.0319, 0.768, 0.9987], ["Ga", 0.2268, 0.5218, 0.014], ["Al", 0.5269, 0.242, 0.9783], ["Ga", 0.7282, 0.0152, 0.9961], ["Al", 0.4976, 0.7627, 0.0051], ["Ga", 0.7621, 0.4746, 0.996], ["Si", 0.1272, 0.1008, 0.673], ["Si", 0.576, 0.6246, 0.6227], ["N", 0.4626, 0.5193, 0.816], ["N", 0.5222, 0.8727, 0.7226], ["N", 0.8543, 0.287, 0.8327], ["N", 0.7779, 0.3668, 0.5496], ["N", 0.1047, 0.1943, 0.9666], ["Si", 0.4476, 0.1931, 0.526], ["Si", 0.4341, 0.4187, 0.6617], ["N", 0.889, 0.0612, 0.8297], ["Si", 0.4126, 0.1242, 0.8198], ["Si", 0.2543, 0.7622, 0.8778], ["N", 0.8771, 0.174, 0.9157], ["N", 0.8706, 0.9561, 0.6364], ["N", 0.7659, 0.1173, 0.553], ["Si", 0.9259, 0.6666, 0.5169], ["N", 0.1211, 0.8261, 0.8668], ["Si", 0.659, 0.6619, 0.9368], ["Si", 0.537, 0.3794, 0.8208], ["N", 0.9897, 0.8599, 0.9523], ["Si", 0.1573, 0.1052, 0.8443], ["N", 0.6953, 0.1328, 0.8751], ["N", 0.0495, 0.3293, 0.9018], ["Si", 0.1256, 0.5963, 0.5022], ["N", 0.4027, 0.3129, 0.6246], ["N", 0.1608, 0.4538, 0.516], ["Si", 0.2646, 0.6571, 0.7916], ["Si", 0.8414, 0.9218, 0.841], ["Si", 0.6918, 0.4251, 0.6639], ["N", 0.872, 0.3572, 0.9661], ["N", 0.9376, 0.6603, 0.8416], ["N", 0.2903, 0.65, 0.8437], ["N", 0.1272, 0.7204, 0.7879], ["N", 0.5427, 0.1059, 0.6261], ["Si", 0.463, 0.2561, 0.7441], ["Si", 0.7487, 0.7343, 0.5709], ["N", 0.5324, 0.7267, 0.9471], ["Si", 0.185, 0.8438, 0.6994], ["Si", 0.7641, 0.4938, 0.5768], ["Si", 0.9982, 0.1733, 0.7262], ["Si", 0.9792, 0.0052, 0.7911], ["Si", 0.3822, 0.8221, 0.7305], ["N", 0.9927, 0.4848, 0.6735], ["N", 0.4857, 0.2459, 0.8425], ["Si", 0.0407, 0.6501, 0.6558], ["Si", 0.6841, 0.4723, 0.7553], ["N", 0.4485, 0.8407, 0.4874], ["Si", 0.3017, 0.4778, 0.7188], ["Si", 0.8351, 0.1649, 0.862], ["Si", 0.3653, 0.5241, 0.8586], ["Si", 0.4517, 0.0211, 0.5958], ["N", 0.55, 0.2814, 0.5525], ["N", 0.4401, 0.597, 0.506], ["N", 0.5785, 0.3516, 0.7702], ["Si", 0.8431, 0.2362, 0.5661], ["Si", 0.7633, 0.2382, 0.9463], ["N", 0.5287, 0.1385, 0.7175], ["N", 0.0852, 0.7202, 0.7023], ["N", 0.9896, 0.5723, 0.4802], ["N", 0.4442, 0.4834, 0.9033], ["Si", 0.6432, 0.7727, 0.7385], ["N", 0.204, 0.1247, 0.6275], ["N", 0.8707, 0.2416, 0.6187], ["N", 0.7955, 0.7071, 0.9213], ["N", 0.1526, 0.1457, 0.7228], ["Si", 0.3641, 0.0095, 0.8998], ["Si", 0.5647, 0.1959, 0.8856], ["N", 0.5202, 0.0867, 0.4999], ["Si", 0.6159, 0.1477, 0.6721], ["N", 0.5111, 0.0563, 0.9011], ["Si", 0.0433, 0.9164, 0.9027], ["N", 0.9255, 0.0456, 0.7438], ["N", 0.9607, 0.564, 0.7528], ["N", 0.0654, 0.6852, 0.5401], ["N", 0.9896, 0.2422, 0.5404], ["N", 0.6746, 0.1615, 0.9789], ["N", 0.3418, 0.9279, 0.6155], ["N", 0.9427, 0.0082, 0.496], ["Si", 0.2557, 0.1783, 0.9613], ["Si", 0.0327, 0.7713, 0.8261], ["N", 0.5621, 0.508, 0.6587], ["N", 0.7637, 0.8339, 0.7073], ["Si", 0.1549, 0.5992, 0.9461], ["N", 0.2194, 0.3099, 0.5683], ["Si", 0.1992, 0.9685, 0.6193], ["Si", 0.6177, 0.9152, 0.8088], ["Si", 0.3223, 0.4055, 0.9244], ["N", 0.1263, 0.6447, 0.9945], ["Si", 0.8646, 0.1098, 0.6483], ["Si", 0.0184, 0.132, 0.5082], ["N", 0.3882, 0.7165, 0.7699], ["N", 0.9062, 0.888, 0.8848], ["N", 0.5122, 0.9034, 0.5693], ["Si", 0.9857, 0.3092, 0.8037], ["N", 0.8281, 0.6134, 0.5534], ["Si", 0.5708, 0.8636, 0.5218], ["N", 0.0081, 0.443, 0.5898], ["N", 0.171, 0.6736, 0.6237], ["N", 0.8468, 0.478, 0.8866], ["N", 0.9663, 0.3091, 0.7488], ["N", 0.934, 0.744, 0.636], ["N", 0.3656, 0.2756, 0.9492], ["Si", 0.3091, 0.6621, 0.6495], ["N", 0.2601, 0.6926, 0.9242], ["N", 0.306, 0.0827, 0.8555], ["Si", 0.538, 0.2533, 0.6075], ["N", 0.3524, 0.1721, 0.7733], ["N", 0.6918, 0.9474, 0.5023], ["N", 0.6952, 0.7339, 0.6232], ["Si", 0.5771, 0.5881, 0.5294], ["N", 0.2693, 0.9262, 0.7379], ["N", 0.6629, 0.5186, 0.9464], ["Si", 0.2331, 0.0673, 0.7577], ["N", 0.6063, 0.2964, 0.9265], ["N", 0.6222, 0.4744, 0.4956], ["N", 0.3763, 0.1311, 0.5685], ["N", 0.2202, 0.5463, 0.7541], ["N", 0.6086, 0.6061, 0.7448], ["N", 0.1176, 0.1316, 0.4696], ["Si", 0.9281, 0.5483, 0.8048], ["N", 0.6119, 0.771, 0.7926], ["N", 0.7288, 0.9395, 0.941], ["Si", 0.0888, 0.6368, 0.7455], ["N", 0.6333, 0.731, 0.5337], ["Si", 0.1226, 0.374, 0.8575], ["Si", 0.5881, 0.4396, 0.9097], ["N", 0.0177, 0.5682, 0.9216], ["N", 0.7855, 0.4904, 0.7984], ["N", 0.3761, 0.8429, 0.9844], ["N", 0.9882, 0.1546, 0.6745], ["Si", 0.9534, 0.8694, 0.6032], ["Si", 0.6605, 0.3425, 0.5182], ["Si", 0.6561, 0.9973, 0.8978], ["Si", 0.8998, 0.6192, 0.8918], ["Si", 0.0311, 0.1849, 0.9193], ["N", 0.3202, 0.5224, 0.6697], ["Si", 0.4031, 0.8112, 0.5888], ["N", 0.3102, 0.7642, 0.6883], ["N", 0.7503, 0.0905, 0.6859], ["N", 0.1003, 0.8909, 0.5872], ["N", 0.4367, 0.6896, 0.6193], ["Si", 0.2939, 0.2214, 0.6013], ["N", 0.0308, 0.4457, 0.8214], ["N", 0.0822, 0.0652, 0.8901], ["Si", 0.8378, 0.908, 0.5134], ["N", 0.2314, 0.6792, 0.4777], ["N", 0.2835, 0.0427, 0.9436], ["N", 0.614, 0.5422, 0.5786], ["N", 0.8639, 0.7786, 0.4855], ["N", 0.3961, 0.3632, 0.7134], ["Si", 0.3554, 0.7243, 0.5051], ["N", 0.26, 0.4189, 0.872], ["Si", 0.3854, 0.7771, 0.9382], ["N", 0.1357, 0.9497, 0.6673], ["Si", 0.6754, 0.0985, 0.5125], ["Si", 0.7796, 0.4139, 0.8449], ["N", 0.6372, 0.4159, 0.8586], ["N", 0.9336, 0.8638, 0.8023], ["N", 0.229, 0.4717, 0.9566], ["N", 0.8541, 0.8462, 0.5623], ["N", 0.6928, 0.9097, 0.854], ["Si", 0.9304, 0.401, 0.6299], ["N", 0.7925, 0.4681, 0.6281], ["N", 0.6959, 0.2299, 0.4835], ["N", 0.3576, 0.2859, 0.4936], ["Si", 0.0788, 0.3647, 0.5564], ["Si", 0.9229, 0.4468, 0.7204], ["N", 0.767, 0.4345, 0.712], ["Si", 0.1574, 0.7485, 0.5749], ["N", 0.299, 0.7606, 0.5539], ["N", 0.128, 0.0345, 0.7975], ["Si", 0.2765, 0.3696, 0.5251], ["Si", 0.8025, 0.8122, 0.6551], ["N", 0.6893, 0.9833, 0.765], ["N", 0.3669, 0.8591, 0.8921], ["N", 0.497, 0.0078, 0.7996], ["Si", 0.8467, 0.8508, 0.9303], ["N", 0.6262, 0.2902, 0.6522], ["Si", 0.5166, 0.6471, 0.7863], ["Si", 0.5469, 0.0111, 0.747], ["N", 0.1098, 0.2444, 0.8285], ["Si", 0.7904, 0.9883, 0.7255], ["Si", 0.9509, 0.4268, 0.9219]]}, "definitions": "The barrier for holes is the channel's valence edge less the insulator's, and that for electrons is the insulator's conduction edge less the channel's. By our own rule, the glass's valence edge passes over one filled level for every 20 anions, which in oxides usually puts it 0.2 to 0.7 eV under the highest, and with nitrogen can put it further. Its conduction edge passes over up to as many empty levels that are spread over fewer than ten atoms.", "notes_on_the_results": {"why_null": "Most of this design's stacks have no gap, so charge can cross their interfaces and pin the line-up. The mean barriers are left null, as are those of each stack with no gap."}, "run_times": ["r²SCAN and HSE06 on the channel's crystal in our DFT code (8 atoms): 41 s on 16 vCPUs (AMD EPYC).", "melt, quench and vibrations of the glass with PET-MAD, 6 runs (133 atoms): 1,193 to 2,616 s each on 4 vCPUs (AMD EPYC, Intel Xeon).", "r²SCAN relaxation of the glass in our DFT code, 4 runs (133 atoms): 79 to 290 s each on 16 vCPUs (AMD EPYC, Intel Xeon).", "levels of the glass in our DFT code, once with HSE06 and twice with dielectric-dependent PBE0, 4 runs (133 atoms): 159 to 554 s each on 16 vCPUs (AMD EPYC).", "r²SCAN relaxation of the glass in our DFT code, with no result, 2 runs: 426 to 489 s each on 16 vCPUs (AMD EPYC, Intel Xeon).", "melt and quench of the insulator on the channel with PET-MAD, 10 runs (271 atoms): 537 to 2,436 s each on 16 vCPUs (AMD EPYC, Intel Xeon).", "r²SCAN relaxation of the stack in our DFT code, 10 runs (271 atoms): 208 to 810 s each on 16 vCPUs (Intel Xeon)."]}